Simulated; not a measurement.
{"formula": "BaAuGe", "space_group": "P-6m2", "property": "relaxed structure and formation energy", "method": {"name": "r²SCAN", "program": "our DFT code", "known_error": "On alloys and other crystals with few anions or none in our tests, it missed measured formation enthalpies by 0.05 eV per atom and volumes by 1.5% on average. Its competing phases and elements may have used any of our builds. Put on one zero, their energies agreed within 0.13 meV per atom in nine of ten, but about one magnetic run in fifty ended in another state."}, "notes": ["The values with spin–orbit coupling rest on a further run, with no atom moved. All the others leave it out. In our tests on six compounds, our DFT code and VASP differed by 0.01 eV per atom on average in the coupling's effect on the formation energy.", "The hull is built from a list of measured and predicted phases of these elements, in the same method. Most of those were relaxed by a learned potential and then loosely by DFT, which in a few left the potential's cell as it was.", "In our tests the cohesive energies of 22 transition metals missed by 0.4 eV per atom on average, and a compound carries its elements' errors in proportion.", "The states at the Fermi level are averaged over about 0.1 eV.", "The formation energy is relative to bcc Ba, fcc Au and diamond Ge.", "Our list of phases has no other structure of this formula, so none was compared."], "caution": "Some of these results are doubtful; see the notes after them.", "structure": {"cell": {"a": 4.47, "c": 4.897}, "sites": [["Ba", "1a", 0, 0, 0], ["Au", "1d", "1/3", "2/3", 0.5], ["Ge", "1f", "2/3", "1/3", 0.5]], "relaxed_in": "r²SCAN", "before_relaxation": {"source": "a guess, made by putting other elements into a known structure and scaling its cell", "space_group": "P-6m2", "cell": {"a": 4.904, "c": 3.973}, "sites": [["Ba", "1a", 0, 0, 0], ["Au", "1d", "1/3", "2/3", 0.5], ["Ge", "1f", "2/3", "1/3", 0.5]]}}, "values": {"formation_energy_eV_per_atom": -0.722, "energy_above_hull_meV_per_atom": 37, "cohesive_energy_eV_per_atom": 3.84, "band_gap_eV": 0.0, "states_at_fermi_level_per_eV_per_atom": 0.79, "unenhanced_sommerfeld_coefficient_mJ_per_K2_per_mol_of_atoms": 1.86, "density_g_per_cm3": 7.97, "volume_Å3_per_atom": 28.25, "magnetic_order": "none", "formation_energy_with_spin_orbit_eV_per_atom": -0.735, "band_gap_with_spin_orbit_eV": 0.0, "states_at_fermi_level_with_spin_orbit_per_eV_per_atom": 0.85, "dimensions_of_bonding": 3, "is_polar": false, "nearest_neighbours_Å": {"Au–Ge": 2.58, "Ba–Au": 3.56}, "neighbours": {"Ba": "6 Au at 3.56 Å and 6 Ge at 3.56 Å", "Au": "3 Ge at 2.58 Å and 6 Ba at 3.56 Å", "Ge": "3 Au at 2.58 Å and 6 Ba at 3.56 Å"}, "lowest_mixture_of_other_formulas": [{"formula": "Ba2AuGe3", "space_group": "Fmmm", "share_of_atoms": 0.667, "formation_energy_eV_per_atom": -0.731, "structure_is_from": "OQMD"}, {"formula": "BaAu2", "space_group": "P6/mmm", "share_of_atoms": 0.333, "formation_energy_eV_per_atom": -0.816, "structure_is_from": "the Materials Project"}], "energy_above_that_mixture_meV_per_atom": 37}, "notes_on_the_results": {"notes": ["DFT reaches this structure both by itself and after a learned potential has taken the relaxation's first steps. No distortion of lower symmetry was looked for, except any that an order of spins or orbitals brings, so the crystal may be unstable against one.", "The crystal's relaxation moved far from the starting structure.", "The relaxed crystal is itself among the listed phases, one built by analogy with a form of BaAuSi.", "No lower state came from starting with parallel or opposed spins."]}, "run_times": {"relaxation_and_ground_state": ["The learned potential PET-MAD, first guess at the structure, which DFT may not use (3 atoms): 12 s on 4 vCPUs (Intel Xeon).", "Our DFT code, r²SCAN single point, 10 runs: from 7 s (3 atoms, 5×5×5 k-mesh, spin-polarised) to 72 s (6 atoms, 224 k-points, spin-polarised, light settings) on 4 vCPUs (Intel Xeon), summing to 3.4 min.", "Our DFT code, r²SCAN relaxation, 3 runs (3 atoms): from 8 s (6×6×6 k-mesh, 2 steps) to 20 s (252 k-points, 9 steps) on 4 vCPUs (Intel Xeon), summing to 45 s.", "Our DFT code, r²SCAN relaxation (3 atoms, 3,150 k-points, 5 steps): 10 s on 16 vCPUs (AMD EPYC).", "Our DFT code, r²SCAN single point with band energies (3 atoms, 648 k-points, bands at 228 k-points): 27 s on 4 vCPUs (Intel Xeon).", "Our DFT code, r²SCAN single point with density of states (3 atoms, 2,028 k-points): 25 s on 4 vCPUs (Intel Xeon).", "Our DFT code, r²SCAN+SOC single point with density of states (3 atoms, 2,028 k-points): 13 s on 16 vCPUs (AMD EPYC).", "Together these used 27 vCPU-minutes."]}}